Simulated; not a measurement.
{"formula": "Ta2Nb5Au", "space_group": "I4/mmm", "property": "electric field gradients and quadrupole couplings", "method": {"name": "r²SCAN", "program": "dft", "known_error": "These runs use's own PAW data, which differ from the ground state's."}, "notes": ["The gradients are for atoms at rest. Vzz is the tensor's principal value of largest size. A coupling is the size of eQVzz/h, for the isotope's tabulated quadrupole moment Q (Stone, IAEA, INDC(NDS)-0833, 2021). A site's number counts its element's sites in the structure's order.", "Spin–orbit coupling is left out, which can move the gradients at and beside Ta and Au. In our tests it moved some heavy elements' by next to nothing, and Bi's in Bi₂Se₃ by over half."], "caution": "Some of these results are doubtful; see the notes after them.", "values": {"sites": {"Ta": {"Vzz_1e21_V_per_m2": 30.5, "asymmetry": 0.03, "isotope": "181Ta", "quadrupole_coupling_size_MHz": 2339, "highest_NQR_line_MHz": 501}, "Nb1": {"Vzz_1e21_V_per_m2": 12.6, "asymmetry": 0.0, "isotope": "93Nb", "quadrupole_coupling_size_MHz": 97.2, "highest_NQR_line_MHz": 16.2}, "Nb2": {"Vzz_1e21_V_per_m2": 2.56, "asymmetry": 0.57, "isotope": "93Nb", "quadrupole_coupling_size_MHz": 19.8, "highest_NQR_line_MHz": 3.22}, "Au": {"Vzz_1e21_V_per_m2": -0.43, "asymmetry": 0.0, "Vzz_axis": "along c", "isotope": "197Au", "quadrupole_coupling_size_MHz": 5.69, "highest_NQR_line_MHz": 2.85}}}, "structure": {"cell": {"a": 6.581, "c": 6.561}, "sites": [["Ta", "4c", 0, 0.5, 0], ["Nb", "2a", 0, 0, 0], ["Nb", "8f", 0.25, 0.25, 0.25], ["Au", "2b", 0, 0, 0.5]], "relaxed_in": "r²SCAN", "starting_structure": "a calculated one from the Alexandria database"}, "ground_state": {"method": "r²SCAN", "program": "dft", "energy_above_hull_meV_per_atom": 48, "magnetic_order": "none"}, "notes_on_the_results": {"notes": ["At Au, a coarser mesh of k-points changes the gradient by 20%.", "By Löwdin's projections in the DFT code, Au's d orbitals hold 9.42 electrons, and dxy + dx²−y² − (dxz + dyz)/2 − dz² is 0.00, with z along the axis of Vzz. These counts move charge from anions to cations, so they compare only between sites with like neighbours, and to about 0.03 electron. A positive imbalance makes Vzz more positive, but uneven p orbitals, which aren't counted, often outweigh it.", "The gradient at Au is less sure than the known error says. Those of linear gold(I) were 11 to 38% too small, and those of square-planar gold(III) up to 1.9 mm/s off, most of all where the measured one is near zero.", "At Ta, Nb1 and Nb2, a coarser mesh of k-points may change the gradient by up to a quarter, or by 0.04 × 10²¹ V/m² where it is small."]}, "run_times": {"this_property": ["r²SCAN single point with electric field gradients (8 atoms, 2,916 k-points): 87 s on 4 vCPUs (Intel Xeon).", "r²SCAN single point with electric field gradients on a coarser k-mesh as a check (8 atoms, 11×11×11 k-mesh): 69 s on 4 vCPUs (Intel Xeon).", "r²SCAN single point (8 atoms, 9×9×9 k-mesh): 10 s on 4 vCPUs (AMD EPYC).", "Together these used 11 vCPU-minutes."]}}